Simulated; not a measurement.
{"formula": "Hg2InSe", "space_group": "C2/m", "property": "band gap", "method": {"name": "HSE06, without phonons or spin–orbit coupling, but for the values that name the coupling", "program": "dft", "known_error": "In our tests HSE06 closed several narrow gaps, of up to 0.3 eV, and an optical one of 0.75 eV. A zero can also be false where the real crystal has a lower symmetry."}, "notes": ["The calculation keeps the crystal's symmetry, so it could miss a gap that needs orbitals or charges to order, or atoms to pair."], "caution": "The crystal's structure or ground state is in some doubt; see the notes after the results.", "structure": {"cell": {"a": 16.081, "b": 3.982, "c": 7.444, "beta": 107.2}, "sites": [["Hg", "2a", 0, 0, 0], ["Hg", "2c", 0, 0, 0.5], ["Hg", "4i", 0.3925, 0, 0.19], ["In", "4i", 0.1504, 0, 0.4045], ["Se", "4i", 0.2827, 0, 0.7455]], "relaxed_in": "r²SCAN+rVV10", "starting_structure": "a calculated one from the Alexandria database"}, "values": {"band_gap_eV": 0.0, "band_gap_with_spin_orbit_eV": 0.0}, "ground_state": {"method": "r²SCAN+rVV10", "program": "dft", "energy_above_hull_meV_per_atom": 67, "band_gap_eV": 0.0, "band_gap_with_spin_orbit_eV": 0.0, "magnetic_order": "none"}, "notes_on_the_results": {"notes": ["The valence and conduction bands overlap, by at least 0.06 eV.", "When HSE06 is made self-consistent with spin–orbit coupling, any gap is still under 0.05 eV.", "The remaining notes are on the crystal's structure and ground state.", "The ground state's bands, in r²SCAN+rVV10, touch or overlap only slightly, and that functional can close a real gap."]}, "run_times": {"this_property": ["HSE06 single point with band energies (8 atoms, 80 k-points, bands at 7 k-points): 43 s on 16 vCPUs (Intel Xeon).", "HSE06+SOC single point with band energies (8 atoms, 80 k-points, bands at 3 k-points): 5.0 min on 32 vCPUs (Intel Xeon).", "Together these used 2.9 vCPU-hours."]}}